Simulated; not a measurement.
{"formula": "Zn2AlAsO6", "space_group": "C2/c", "property": "Seebeck coefficient against doping and temperature", "of": {"carriers": "holes"}, "method": {"name": "Boltzmann equation at a constant relaxation time, on r²SCAN's bands with spin–orbit coupling", "program": "The DFT code and BoltzTraP2 26.3.1", "known_error": "In our only tests with gaps over 1 eV in r²SCAN, on three oxides and TiCoSb, whose gaps reach 2.2 eV, it fell short of all 14 measured coefficients, typically by a third."}, "notes": ["BoltzTraP2 interpolated the bands from 364 k-points that symmetry leaves distinct, and misses further points near the edges by about 2 meV.", "Each mass is that of one parabolic band with as many holes and the same conductivity or Seebeck coefficient.", "The values without an axis are for grains of all orientations side by side. In so low a symmetry the axes are the conductivity's principal ones, which are found anew at each doping and temperature.", "While one sign of carrier conducts, the coefficient depends on how the relaxation time changes with energy, and not on its length. The second set of values has scattering in proportion to the density of states, which in doped crystals missed measurements by more, nearly always falling short, and sometimes had the wrong sign.", "Doping only moves the Fermi level in the static crystal's bands, which is crude at 10²¹ per cm³. Phonon drag and polarons are left out, and whether the crystal can be so doped or so heated isn't calculated.", "The remaining notes are on the crystal's structure and ground state.", "The gap in r²SCAN is typically 20 to 30% too narrow, by our tests."], "caution": "Some of these results are doubtful; see the notes after them.", "structure": {"cell": {"a": 9.525, "b": 8.597, "c": 4.989, "beta": 97.34}, "sites": [["Zn", "8f", 0.1886, 0.0986, 0.2906], ["Al", "4e", 0, 0.4146, 0.25], ["As", "4e", 0, 0.7623, 0.25], ["O", "8f", 0.1003, 0.2667, 0.0804], ["O", "8f", 0.1033, 0.4153, 0.6149], ["O", "8f", 0.1238, 0.105, 0.6459]], "relaxed_in": "r²SCAN", "starting_structure": "a calculated one from the Alexandria database"}, "values": {"net_doping_per_cm3": [1e+18, 1e+19, 1e+20, 1e+21], "seebeck_coefficient_microvolt_per_K": {"300 K": [776, 578, 379, 181], "600 K": [822, 623, 425, 225], "900 K": [850, 652, 454, 255]}, "seebeck_coefficient_with_scattering_by_density_of_states_microvolt_per_K": {"300 K": [762, 564, 367, 178], "600 K": [819, 621, 422, 224], "900 K": [842, 644, 445, 245]}, "seebeck_coefficient_by_axis_microvolt_per_K": {"best conducting": {"300 K": [779, 580, 382, 183], "600 K": [818, 619, 420, 220], "900 K": [839, 641, 442, 242]}, "second": {"300 K": [753, 555, 356, 157], "600 K": [842, 644, 446, 248], "900 K": [879, 681, 482, 285]}, "third": {"300 K": [786, 588, 390, 193], "600 K": [823, 625, 427, 232], "900 K": [876, 678, 480, 285]}}, "conductivity_over_relaxation_time_1e18_per_ohm_m_s": {"300 K": [0.009, 0.09, 0.9, 8.4], "600 K": [0.0067, 0.067, 0.67, 6.3], "900 K": [0.0052, 0.052, 0.52, 4.9]}, "conductivity_over_relaxation_time_by_axis_1e18_per_ohm_m_s": {"best conducting": {"300 K": [0.02, 0.2, 2.0, 19], "600 K": [0.015, 0.15, 1.5, 14], "900 K": [0.011, 0.11, 1.1, 10]}, "second": {"300 K": [0.0041, 0.04, 0.4, 3.5], "600 K": [0.0027, 0.027, 0.27, 2.7], "900 K": [0.0024, 0.024, 0.24, 2.3]}, "third": {"300 K": [0.0033, 0.033, 0.33, 3.1], "600 K": [0.0027, 0.027, 0.27, 2.5], "900 K": [0.0022, 0.022, 0.22, 2.1]}}, "fermi_level_below_the_valence_band_top_eV": {"300 K": [-0.18, -0.12, -0.06, 0.01], "600 K": [-0.41, -0.29, -0.17, -0.04], "900 K": [-0.65, -0.47, -0.29, -0.11]}, "conductivity_mass_in_electron_masses": {"300 K": [3.1, 3.1, 3.1, 3.4], "600 K": [4.2, 4.2, 4.2, 4.5], "900 K": [5.4, 5.4, 5.4, 5.7]}, "seebeck_mass_in_electron_masses": {"300 K": [8.9, 8.9, 8.8, 8.1], "600 K": [6.3, 6.3, 6.3, 5.9], "900 K": [5.3, 5.3, 5.3, 5.1]}, "highest_power_factor_over_relaxation_time_1e10_W_per_m_K2_s": {"300 K": 27, "600 K": 32, "900 K": 32}, "doping_at_that_power_factor_per_cm3": {"300 K": 9e+20, "600 K": 1e+21, "900 K": 1e+21}, "seebeck_coefficient_at_that_power_factor_microvolt_per_K": {"300 K": 187, "600 K": 225, "900 K": 255}, "gap_of_these_bands_eV": 3.07}, "ground_state": {"method": "r²SCAN", "program": "dft", "energy_above_hull_meV_per_atom": 41, "magnetic_order": "none"}, "notes_on_the_results": {"notes": ["The bands have a gap of 3.07 eV, against a gap of 3.08 eV without spin–orbit coupling.", "Within 0.3 eV of their top, the valence bands have maxima at a point near k = (0.15, 0.32, −0.31) (2 valleys), at the zone-boundary point k = (1, 0, 0) (one valley) and at a point near k = (0.6, 0.13, −0.4) (2 valleys, 0.22 eV lower). Here k is in the reciprocal axes of the conventional cell. Valleys with a barrier of under 15 meV between them count as one.", "The highest power factor is sought among the dopings of 10¹⁷ to 10²¹ per cm³ that give the coefficient the carriers' own sign, and leave the Fermi level within 0.5 eV of the gap. At 600 and 900 K it is still rising at one of those limits."]}, "run_times": {"this_property": ["r²SCAN+SOC single point with band energies, 4 runs (20 atoms, 48 k-points): from 26 s (bands at 49 k-points) to 74 s (bands at 144 k-points) on 16 vCPUs (Intel Xeon), summing to 3.2 min.", "BoltzTraP2, band interpolation and Boltzmann transport (20 atoms, 12 bands, 364 irreducible k-points): 6 s on 4 vCPUs (AMD EPYC).", "BoltzTraP2, band interpolation and search for valleys (20 atoms, 12 bands, 364 irreducible k-points): 3 s on 4 vCPUs (AMD EPYC).", "Together these used 52 vCPU-minutes."]}}